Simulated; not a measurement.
{"formula": "Pd(IO3)2", "space_group": "Pbca", "property": "point defect", "of": {"defect": "Nd on Pd's site"}, "method": {"name": "r²SCAN+rVV10 supercell at one k-point, searched from several starting structures in PBEsol, corrected for its size, and set against HSE06's band edges, with the 4f electrons of Nd held in the core, as many as Nd³⁺ has", "program": "VASP 6.6.1, with our DFT code for the band edges and the permittivity, and pydefect 0.10.1 for the correction", "known_error": "This sort of defect wasn't checked systematically, but donors' levels deeper than 0.1 eV were 0.4 eV from measured ones on average, and anion vacancies' 0.6 eV; any level at which the 4f shell of Nd gains or loses an electron is missing, and so is any charge that needs one; formation energies were 0.5 eV off for Schottky and Frenkel pairs, nearly all in halides, and a like calculation of neutral oxygen vacancies was 0.8 eV off."}, "notes": ["Charges from +1 to −1 were calculated, in a supercell of 144 atoms whose images lie 11.9 Å apart. There, at one mean-value k-point, away from Γ, VASP relaxed eleven defect structures with PBEsol, and then, with r²SCAN+rVV10, the best at each charge that the defect held. A relaxation stops, often at its first step in the second functional, once it is predicted to gain under 4 meV more in the first or 8 meV in the second, and that gain is counted. One that runs out of steps may have up to 50 meV left. The size correction (after Kumagai and Oba) uses a static permittivity of 8.5 to 9.7 by axis.", "Only the nearest neighbours are listed, so longer bonds may be left out. In such a compound of Pd, HSE06's gap may be too wide as well as too narrow, and the levels' depths err with it. The edges' error also passes into the formation energies of charged states, and of those with a shallow or localised carrier.", "The remaining notes are on the crystal's structure and ground state.", "In our tests on compounds of Rh, Ir, Pd, Pt or Au with oxygen or a halogen, the gap in r²SCAN+rVV10 was typically 30 to 50% narrower than HSE06's, which may itself be too wide."], "caution": "Some of these results are doubtful; see the notes after them.", "values": {"host_band_gap_eV": 2.85, "stable_charges": [1, 0], "further_charges_may_be_stable": true, "transition_levels": [{"charges": "+1/0", "above_valence_band_eV": 2.05, "below_conduction_band_eV": 0.8, "kind": "electron localised at the defect"}], "formation_energy_with_fermi_level_at_valence_band_top_eV": {"+1": 0.32, "0": 2.37}, "formation_energy_with_fermi_level_in_mid_gap_eV": 1.75, "growth_for_these_energies": {"chemical_potentials_from_elements_at_0_K_eV": {"Nd": -10.99, "Pd": -0.91}, "in_equilibrium_with": ["the phases into which the crystal would decompose, in its place", "solid I₂O₅ from the Materials Project", "solid PdO from the Materials Project", "solid Pd₂O₃ from OQMD", "solid Nd₂(I₂O₆)(IO₃)₄ from the Materials Project"]}, "unpaired_electrons_outside_4f_shells": {"+1": 0, "0": 1}, "capture_of_a_carrier": {"charge_before": 0, "captures": "hole", "zero_phonon_line_eV": 2.05, "relaxation_energy_eV": 0.54, "mean_phonon_energy_meV": 68, "huang_rhys_factor": 8.0, "classical_barrier_to_nonradiative_capture_eV": 1.05, "emission_peak_if_radiative_eV": 1.51, "emission_width_at_300_K_eV": 0.49}}, "structure": {"cell": {"a": 5.858, "b": 5.947, "c": 14.876}, "sites": [["Pd", "4a", 0, 0, 0], ["I", "8c", 0.0355, 0.076, 0.3482], ["O", "8c", 0.1178, 0.6764, 0.6054], ["O", "8c", 0.1849, -0.0138, 0.4495], ["O", "8c", 0.2429, 0.7216, 0.2853]], "relaxed_in": "r²SCAN+rVV10", "starting_structure": "a measured one from the Crystallography Open Database"}, "ground_state": {"method": "r²SCAN+rVV10", "program": "our DFT code", "energy_above_hull_meV_per_atom": 7, "magnetic_order": "none"}, "notes_on_the_results": {"notes": ["Aligned by the mean electrostatic potential, HSE06's valence-band top lies 0.93 eV below r²SCAN+rVV10's, and its conduction-band bottom 0.60 eV above r²SCAN+rVV10's, whose gap is 1.33 eV with the supercell's settings. These values leave out spin–orbit coupling, which narrows the ground state's gap by 0.04 eV. Unless it is said below, a deep level stays put while those edges move, so its depth changes by that edge's shift.", "At the level (+1/0) the electron is localised on a single Pd (one with 4 O neighbours). Its energy is taken from the orbital that it fills, in the distorted cell with that orbital empty, since r²SCAN would spread it out, and moves with the conduction-band bottom from r²SCAN to HSE06. It isn't known whether the defect can turn negative, since no starting structure put a second electron into the first one's distortion.", "At a charge of +1, it has 7 O at 2.26 to 2.54 Å, where Pd had 4 O at 2.00 Å, and lies 0.7 Å off the site. At a charge of 0 the defect has the localised electron. 60% of its orbital is on one Pd, with 6% on one O nearby. The Pd's 4 bonds to O, of 2.00 to 2.07 Å, lengthen by 0.10 Å.", "By these energies the crystal can't form from I₂ and O₂ at 1000 K and 1 bar (−1.06 eV for I and −1.10 eV for O), so, of the growths that its competing phases allow, the one that needs the least of those gases is taken, whether or not it is the best. The competing phases have Nd only as trivalent, so a real phase with another valence could raise the defect's least cost. These energies put the crystal 7 meV per atom above its competing phases of other formulas, which is within the functional's error, so it is taken as level with them, which narrows the chemical potentials' range or fixes them.", "At a charge of 0 the defect can capture a hole from the valence-band top, which frees 2.05 eV. The atoms then move, by 2.5 amu^½ Å in mass-weighted distance, and give 0.54 eV to phonons, so the emission peaks at 1.51 eV. Of that relaxation, 0.12 eV is the correction for the cell's size, mostly for the ions' polarisation beyond it. The motion and its forces are only those within the cell. By the forces that set off that motion, the phonons' mean energy is 68 meV, and so the Huang–Rhys factor is 8.0. That makes the band 0.45 eV wide at half its height in the cold, and 0.49 eV at 300 K. The two states' parabolas cross 1.1 eV up, which is the classical barrier to capture without light. Any error in HSE06's gap passes into these energies. Stiff modes rule the phonons' mean energy, so the Huang–Rhys factor is a lower bound. This isn't the light of a transition within Nd's own d or f shells, which wasn't calculated. In our tests in GaN, this method's emission peaks were 0.15 to 0.9 eV too low.", "The 4f electrons of Nd are held in the core, so any band edge, level or trapping that they would bring is left out. At a charge of −1 the extra electrons spread widely from each of the search's usual starting structures that settled in PBEsol, whose conduction band lies too low. So four distorted starting structures were relaxed again at a k-point where that band lies 0.13 eV higher. None gave a settled structure with those electrons localised in the gap. A DX centre isn't ruled out.", "By this method an electron also traps itself in the perfect crystal, by perhaps 0.24 eV, so no more than the rest of its depth binds it to the defect.", "The supercell's shape and volume were held, and the strain around this Nd reaches its images, so the formation energies may be too high or too low."]}, "run_times": {"this_property": ["Our DFT code, r²SCAN single point (36 atoms, 18 k-points): 19 s on 4 vCPUs (AMD EPYC).", "Our DFT code, r²SCAN single point (36 atoms, 80 k-points): 33 s on 16 vCPUs (Intel Xeon).", "Our DFT code, r²SCAN single point with band energies, 3 runs (36 atoms, 18 k-points): from 10 s (bands at 10 k-points) to 27 s (bands at 50 k-points) on 16 vCPUs, summing to 51 s.", "Our DFT code, HSE06 single point with band energies (36 atoms, 36 k-points, bands at 4 k-points): 7.5 min on 32 vCPUs (Intel Xeon).", "Our DFT code, r²SCAN single point with band energies (36 atoms, 36 k-points, bands at 4 k-points): 29 s on 16 vCPUs (Intel Xeon).", "Our DFT code, r²SCAN DFPT Γ-point phonons, permittivity and Born charges with their ground state (36 atoms, 32 k-points, further k-points of its own for the field's response): 3.0 min on 16 vCPUs (AMD EPYC).", "pydefect, finite-size charge corrections, 21 runs: 2 to 5 s each on 4 vCPUs (AMD EPYC), summing to 62 s.", "Its runs, timed or not, include those on the perfect crystal, and any on an element, but not those behind its hull of competing phases."]}}